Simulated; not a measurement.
{"formula": "PbBi4S7", "space_group": "Cm", "property": "electric field gradients and quadrupole couplings", "method": {"name": "r²SCAN+rVV10", "program": "dft", "known_error": "In our tests on 74 crystals, 83 quadrupole couplings of various elements lay typically 10% from the measured ones, and within 25% four times in five, though small ones can be far off."}, "notes": ["The gradients are for atoms at rest. Vzz is the tensor's principal value of largest size. A coupling is the size of eQVzz/h, for the isotope's tabulated quadrupole moment Q (Stone, IAEA, INDC(NDS)-0833, 2021, and for Bi arXiv:2503.19488). A site's number counts its element's sites in the structure's order. The gradients are calculated with harder PAW data than usual, which can change the gradients at elements other than Bi by about a tenth.", "Spin–orbit coupling is left out, which can move the gradients at and beside Pb and Bi. In our tests it moved some heavy elements' by next to nothing, and Bi's in Bi₂Se₃ by over half.", "The remaining notes are on the crystal's structure and ground state.", "The ground state's two gaps alone don't show whether spin–orbit coupling has inverted the bands.", "Without spin–orbit coupling, the gap in r²SCAN+rVV10 of a compound of Pb, Bi or Po can be far wider than the real one, as it is in PbTe and Bi₂Te₃.", "With spin–orbit coupling a gap in r²SCAN+rVV10 is usually too narrow, unless the bands are inverted, so it needn't be nearer the real one than the gap without."], "caution": "Some of these results are doubtful; see the notes after them.", "values": {"sites": {"Pb": {"Vzz_1e21_V_per_m2": 18.4, "asymmetry": 0.7}, "Bi1": {"Vzz_1e21_V_per_m2": -3.47, "asymmetry": 0.3, "Vzz_axis": "at 30° to its shortest bond (to S)", "isotope": "209Bi", "quadrupole_coupling_size_MHz": 35.4, "highest_NQR_line_MHz": 5.85}, "Bi2": {"Vzz_1e21_V_per_m2": -6.87, "asymmetry": 0.05, "Vzz_axis": "towards a neighbouring S", "isotope": "209Bi", "quadrupole_coupling_size_MHz": 70.1, "highest_NQR_line_MHz": 11.7}, "Bi3": {"Vzz_1e21_V_per_m2": 2.55, "asymmetry": 0.58, "Vzz_axis": "at 49° to its shortest bond (to S)", "isotope": "209Bi", "quadrupole_coupling_size_MHz": 26.0, "highest_NQR_line_MHz": 4.22}, "Bi4": {"Vzz_1e21_V_per_m2": -15.5, "asymmetry": 0.08, "Vzz_axis": "at 26° to its shortest bond (to S)", "isotope": "209Bi", "quadrupole_coupling_size_MHz": 158, "highest_NQR_line_MHz": 26.4}, "S1": {"Vzz_1e21_V_per_m2": -2.46, "asymmetry": 0.37, "isotope": "33S", "quadrupole_coupling_size_MHz": 4.13, "highest_NQR_line_MHz": 2.11}, "S2": {"Vzz_1e21_V_per_m2": -3.93, "asymmetry": 0.28, "isotope": "33S", "quadrupole_coupling_size_MHz": 6.6, "highest_NQR_line_MHz": 3.34}, "S3": {"Vzz_1e21_V_per_m2": -3.45, "asymmetry": 0.93, "isotope": "33S", "quadrupole_coupling_size_MHz": 5.78, "highest_NQR_line_MHz": 3.29}, "S4": {"Vzz_1e21_V_per_m2": -0.91, "asymmetry": 0.41, "isotope": "33S", "quadrupole_coupling_size_MHz": 1.52, "highest_NQR_line_MHz": 0.78}, "S5": {"Vzz_1e21_V_per_m2": 3.09, "asymmetry": 0.26, "isotope": "33S", "quadrupole_coupling_size_MHz": 5.19, "highest_NQR_line_MHz": 2.62}, "S6": {"Vzz_1e21_V_per_m2": -7.94, "asymmetry": 0.05, "isotope": "33S", "quadrupole_coupling_size_MHz": 13.3, "highest_NQR_line_MHz": 6.67}, "S7": {"Vzz_1e21_V_per_m2": -6.05, "asymmetry": 0.12, "isotope": "33S", "quadrupole_coupling_size_MHz": 10.1, "highest_NQR_line_MHz": 5.08}}}, "structure": {"cell": {"a": 13.306, "b": 4.003, "c": 12.08, "beta": 105.25}, "sites": [["Pb", "2a", 0, 0, 0], ["Bi", "2a", 0.222, 0, 0.7751], ["Bi", "2a", 0.3345, 0, 0.2129], ["Bi", "2a", 0.4632, 0, 0.6362], ["Bi", "2a", 0.6427, 0, 0.3686], ["S", "2a", 0.0735, 0, 0.5596], ["S", "2a", 0.2888, 0, 0.4284], ["S", "2a", 0.3529, 0, 0.9938], ["S", "2a", 0.6077, 0, 0.8425], ["S", "2a", 0.6843, 0, 0.1635], ["S", "2a", 0.8628, 0, 0.7359], ["S", "2a", 0.9948, 0, 0.2465]], "relaxed_in": "r²SCAN+rVV10", "starting_structure": "a calculated one from the Materials Project"}, "ground_state": {"method": "r²SCAN+rVV10", "program": "dft", "energy_above_hull_meV_per_atom": 8, "magnetic_order": "none"}, "notes_on_the_results": {"notes": ["By Löwdin's projections, Bi1's p orbital along the axis of Vzz holds 0.73 electrons, and the two across it 0.71 each on average; Bi2's p orbital along the axis of Vzz holds 0.72 electrons, and the two across it 0.71 each on average; Bi4's p orbital along the axis of Vzz holds 0.76 electrons, and the two across it 0.70 each on average. These counts move charge from anions to cations, so they compare only between sites with like neighbours, and to about 0.03 electron. In our tests an imbalance of under 0.2 electron followed the gradient poorly.", "Where the asymmetry is near 1, Vzz's sign and axis say little.", "The remaining notes are on the crystal's structure and ground state.", "Learned potentials relaxed some other structures of this formula and put them higher, and DFT didn't calculate them, so one may still be lower."]}, "run_times": {"this_property": ["r²SCAN+rVV10 single point with electric field gradients (12 atoms, 120 k-points, 800 eV cutoff): 62 s on 16 vCPUs (Intel Xeon).", "r²SCAN+rVV10 single point (12 atoms, 120 k-points): 26 s on 16 vCPUs (Intel Xeon).", "Together these used 23 vCPU-minutes."]}}